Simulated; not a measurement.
{"title": "The resistivity that dilute H adds to Al", "method": "Plane-wave PAW DFT in our DFT code, at 570 eV with a Fermi–Dirac smearing of 0.1 eV. In a small cell of 64 sites, r²SCAN relaxed each defect from one or more shaken starts with no symmetry, and the lowest end was searched for lower electronic and magnetic states in each functional but LAK, which is run without spin, and only where r²SCAN finds no moment. A moment that gains under 0.01 eV is dropped. That form, and up to two within 0.2 eV of it, were then relaxed with their symmetry held in a large cell of 216 sites at the crystal's own lattice, which chose between them. The resistivity is that of a lone defect in the infinite metal, to all orders in the large cell's self-consistent potential (on 3×3×3 k-points), and is averaged over its equivalent sites and orientations. One at.% is one defect for each 100 of the crystal's atoms. PBEsol, RPBE and LAK take the same structure, scaled to their own volume of the crystal. It's the cold, dilute limit, with no phonons, clusters or Kondo effect, and with no spin–orbit coupling unless that is named.", "our tests": "In our r²SCAN tests on about ten symmetric defects in six good metals, a denser mesh or a smearing of 0.04 eV changed the resistivity by at most 2%, and a cell of half the size by at most 4% (or 5% for one very weak scatterer). On 28 impurities' places, about twice as many fresh starts of the same kinds found nothing lower by more than about 0.01 eV, but other kinds of start often did. The functionals' spread is no bound on the error. Every guest between the sites also had a separate search, which began with it in a host atom's place. That found a lower form for about one in twelve, all in compounds, and their records give that form or tell of it. About half of all the guests between the sites also had a wider search in VASP, which led to a form lower than ours for about 4% of them, so some of the rest probably have one too. Where H, B, C, N, O, F, P, S, Cl or Ar stands for a host atom, it was also searched from farther off that site. That found a lower form or pair at about one site in five, as their records say. Other guests had that search only in a few roomy hosts. About 600 of the searched sites also had a wider search in VASP, which led to a still lower form or pair at about 4% of them, so some of the rest probably have one too.", "lab check": "This method passed its lab check on elemental metals. The main method differed from the measured residual resistivities of 67 solutes and vacancies, in 12 elemental metals, by 30% on average, where our limit for passing is 35%. The 6 vacancies were off by a factor of 1.6 on average (5 too high), and the 12 solutes in cobalt by a factor of 1.6 on average (11 too low). The worst was a magnetic solute, too low by a factor of 4.9 in r²SCAN, but within a quarter in three other functionals. The main method differed from 6 less certain values, among them Ru's only two, by a factor of 2.3 on average. We found no measurement for Rh, Ir or a compound.", "host": {"formula": "Al", "structure": "fcc", "space group": "Fm-3m (225)", "a, b and c in r²SCAN, Å": [3.995, 3.995, 3.995]}, "defects": [{"defect": "H between the sites", "the added resistivity in the dilute limit, in µΩ·cm per at.%, as a mean over directions": {"r²SCAN": 0.863, "PBEsol": 0.677, "RPBE": 0.68, "LAK": 0.911}, "the methods' range, as % of their mean": 30, "that resistivity from the small cell, in r²SCAN": {"relaxed": 0.857}, "the relaxed defect, in r²SCAN": {"nearest atoms' distances from it, Å (and those of their sites in the perfect crystal)": ["4 Al at 1.85 (1.73)"], "largest move of a host atom, Å": 0.12, "swelling of the crystal at a fixed number of sites, Å³, from the stress": 4.5}, "search": {"starts": 5, "of which ended in this form": 2, "next lowest ends, in r²SCAN": [{"eV higher, in the large cell": 0.11, "nearest atoms": {"Al": 6}, "shortest distance, Å": 2.03}]}}, {"defect": "H bound to a vacancy on the Al site", "the added resistivity in the dilute limit, in µΩ·cm per at.%, as a mean over directions": {"r²SCAN": 2.24, "PBEsol": 1.96, "RPBE": 2.01, "LAK": 2.3}, "the methods' range, as % of their mean": 16, "that resistivity from the small cell, in r²SCAN": {"relaxed": 2.21, "with the host's atoms left on their sites": 2.38}, "the relaxed defect, in r²SCAN": {"nearest atoms' distances from it, Å (and those of their sites in the perfect crystal)": ["3 Al at 1.83 (1.79)"], "largest move of a host atom, Å": 0.05, "distance from the site's middle, Å": 1.56, "swelling of the crystal at a fixed number of sites, Å³, from the stress": -1.9}, "search": {"starts": 4, "of which ended in this form": 4}}], "where it sits": {"about": "Each place's energy over the lowest one's, in eV, with any host atom that it replaces returned to the crystal. Vibrations are left out, and this doesn't say how much dissolves.", "between the sites": {"r²SCAN": 0.0, "PBEsol": 0.0, "RPBE": 0.0}, "bound to a vacancy on the Al site": {"r²SCAN": 0.3, "PBEsol": 0.43, "RPBE": 0.31}}, "series": ["The resistivity of H between the sites in conductors for wiring", "The resistivity of foreign atoms between the sites of Al", "The resistivity of H in place of an atom in conductors for wiring", "The resistivity of foreign atoms on the Al site of Al"], "structures, in r²SCAN": {"crystal": {"primitive vectors, Å": [[0.0, 1.9977, 1.9977], [1.9977, 0.0, 1.9977], [1.9977, 1.9977, 0.0]], "atoms, Å": ["Al 0 0 0"], "supercell, in primitive vectors": [[6, 0, 0], [0, 6, 0], [0, 0, 6]]}, "H between the sites": {"place in the crystal, Å": [0.999, 0.999, 0.999], "nearest atoms, from there": ["H 0 0 0", "Al -1.067 -1.067 -1.067", "Al 1.067 1.067 -1.067", "Al 1.067 -1.067 1.067", "Al -1.067 1.067 1.067", "Al 2.99 0.995 0.995", "Al -0.995 -2.99 0.995", "Al -0.995 0.995 -2.99", "Al 0.995 2.99 0.995", "Al -2.99 -0.995 0.995", "Al 0.995 0.995 2.99", "Al -0.995 -0.995 2.99", "Al -2.99 0.995 -0.995", "Al -0.995 2.99 -0.995", "Al 0.995 -0.995 -2.99", "Al 0.995 -2.99 -0.995", "Al 2.99 -0.995 -0.995"]}, "H bound to a vacancy on the Al site": {"place in the crystal, Å": [0.0, 0.0, 0.0], "nearest atoms, from there": ["H 0.899 0.899 0.899", "Al -1.967 -1.967 0.004", "Al -1.967 0.004 -1.967", "Al 0.004 -1.967 -1.967", "Al 0.001 -1.982 1.979", "Al 0.001 1.979 -1.982", "Al -1.982 0.001 1.979", "Al -1.982 1.979 0.001", "Al 1.979 0.001 -1.982", "Al 1.979 -1.982 0.001", "Al 2.011 2.011 -0.045", "Al 2.011 -0.045 2.011", "Al -0.045 2.011 2.011", "Al 0 0 3.988", "Al 0 3.988 0", "Al 3.988 0 0", "Al -3.994 0.001 0.001", "Al 0.001 -3.994 0.001", "Al 0.001 0.001 -3.994", "Al 3.98 1.986 1.986", "Al 1.986 3.98 1.986", "Al 1.986 1.986 3.98", "Al -3.993 -1.994 -1.994", "Al -1.994 -3.993 -1.994", "Al -1.994 -1.994 -3.993"]}}, "run_times": ["r²SCAN relaxation of the perfect crystal in our DFT code (1 atoms): 3 s on 8 vCPUs (AMD EPYC).", "r²SCAN relaxations from several starts, without symmetry, in our DFT code, 2 runs (64 to 65 atoms): 232 to 345 s each on 16 vCPUs (AMD EPYC).", "r²SCAN relaxation in our DFT code, 3 runs (216 to 217 atoms): 38 to 123 s each on 16 vCPUs (AMD EPYC).", "r²SCAN search for lower electronic states in our DFT code, 2 runs (64 to 65 atoms): 56 to 88 s each on 16 vCPUs (AMD EPYC).", "PBEsol stresses of the perfect crystal, for its volume, in our DFT code (1 atoms): 5 s on 8 vCPUs (AMD EPYC).", "PBEsol search for lower electronic states in our DFT code, 2 runs (64 to 65 atoms): 56 to 79 s each on 16 vCPUs (AMD EPYC).", "RPBE stresses of the perfect crystal, for its volume, in our DFT code (1 atoms): 6 s on 8 vCPUs (AMD EPYC).", "RPBE search for lower electronic states in our DFT code, 2 runs (64 to 65 atoms): 59 to 68 s each on 16 vCPUs (AMD EPYC).", "r²SCAN residual resistivity in our DFT code, 5 runs (64 to 217 atoms): 31 to 278 s each on 16 vCPUs (AMD EPYC).", "PBEsol residual resistivity in our DFT code, 2 runs (216 to 217 atoms): 177 to 202 s each on 16 vCPUs (AMD EPYC).", "RPBE residual resistivity in our DFT code, 2 runs (216 to 217 atoms): 160 to 191 s each on 16 vCPUs (AMD EPYC).", "LAK stresses of the perfect crystal, for its volume, in our DFT code (1 atoms): 6 s on 8 vCPUs (AMD EPYC).", "LAK residual resistivity in our DFT code, 2 runs (216 to 217 atoms): 184 to 288 s each on 16 vCPUs (AMD EPYC).", "r²SCAN single point on the perfect supercell in our DFT code, 2 runs (64 to 216 atoms): 6 to 15 s each on 16 vCPUs (AMD EPYC).", "PBEsol single point on the perfect supercell in our DFT code (216 atoms): 14 s on 16 vCPUs (AMD EPYC).", "RPBE single point on the perfect supercell in our DFT code (216 atoms): 13 s on 16 vCPUs (AMD EPYC).", "r²SCAN stresses of the perfect crystal, for its volume, in our DFT code (1 atoms): 4 s on 8 vCPUs (AMD EPYC)."]}